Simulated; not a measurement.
{"formula": "ZnTiO3", "space_group": "R3c", "property": "point defect", "of": {"defect": "interstitial O"}, "method": {"name": "HSE06 supercell at one k-point, with the atoms held where r²SCAN left them after a search in PBEsol, and corrected for its size", "program": "VASP 6.6.1, with our DFT code for the band gap and the permittivities, and pydefect 0.10.1 for the correction", "known_error": "This sort of defect wasn't checked systematically, but donors' levels deeper than 0.1 eV were 0.3 eV from measured ones on average, and anion vacancies' 0.5 eV."}, "notes": ["Charges from +2 to −2 were calculated, in a supercell of 80 atoms whose images lie 10.2 Å apart. There, at one mean-value k-point, away from Γ, VASP relaxed 17 defect structures with PBEsol, and then, with r²SCAN, the best at each charge that the defect held. A relaxation stops, often at its first step in the second functional, once it is predicted to gain under 4 meV more in the first or 8 meV in the second, and that gain is counted. One that runs out of steps may have up to 50 meV left. The size correction (after Kumagai and Oba) uses a static permittivity of 28 to 37 by axis.", "VASP then ran HSE06 on six of the defect's structures and on the perfect cell, with the atoms held. Those are the states that were stable in r²SCAN or might become so, and the hybrid hasn't tested any other charge. The valence-band top is the perfect cell's highest level, moved by r²SCAN's step from its k-point to the true top, and the gap of 4.6 eV is HSE06's by our DFT code.", "Each charge's spin was chosen in PBEsol, at a k-point that splits degenerate levels, so a higher one may be the true one. Only its likeliest places were calculated, so a lower one may have been missed. Only the nearest neighbours are listed, so longer bonds may be left out.", "In such a compound of Ti, HSE06's gap may be too wide as well as too narrow, and the levels' depths err with it.", "The remaining notes are on the crystal's structure and ground state.", "A real form can lie above another if it is made at high pressure or temperature. DFT can also misrank two forms, as r²SCAN puts rutile above anatase, and hcp Co above bcc.", "In a wide-gap oxide of Ti, V, Nb, Ta, Mo or W, the gap in r²SCAN is typically 0 to 15% below the measured edge of absorption, by our tests."], "caution": "Some of these results are doubtful; see the notes after them.", "structure": {"cell": {"a": 5.083, "c": 13.752}, "sites": [["Zn", "6a", 0, 0, 0], ["Ti", "6a", 0, 0, 0.2204], ["O", "18b", 0.0429, 0.3434, 0.2829]], "relaxed_in": "r²SCAN", "starting_structure": "a calculated one from the Materials Project"}, "values": {"host_band_gap_eV": 4.57, "stable_charges": [1, 0, -2], "transition_levels": [{"charges": "+1/0", "above_valence_band_eV": 1.0, "below_conduction_band_eV": 3.56}, {"charges": "0/-2", "above_valence_band_eV": 2.51, "below_conduction_band_eV": 2.06}]}, "ground_state": {"method": "r²SCAN", "program": "our DFT code", "energy_above_hull_meV_per_atom": 35, "magnetic_order": "none"}, "notes_on_the_results": {"notes": ["As the Fermi level rises through the gap, the defect's charge goes from +1 to 0, then −2. (+1/0) lies 1.00 eV above the valence-band top and 3.56 eV below the conduction-band bottom. (0/−2) lies 2.51 eV above the valence-band top and 2.06 eV below the conduction-band bottom. It takes more than one electron at once (negative U), and there the charge −1 lies 0.51 eV higher.", "Counting from the valence-band top, the study from r²SCAN's energies, in the same gap, has (+2/+1) at 0.63 eV; (+1/0) at 1.21 eV; (0/−2) at 2.34 eV.", "At a charge of −2, it has 2 Ti at 1.89 to 1.99 Å, 1 Zn at 1.96 Å and 2 O at 2.19 to 2.24 Å. At a charge of 0, it has 1 O at 1.45 Å. At a charge of +1, with one unpaired electron and 65% of the atoms' spin on two O, it has 1 O at 1.37 Å.", "At a charge of +2, HSE06 leaves a force of 2.2 eV/Å, net of any in the perfect cell, on an atom of a localised state that misses being stable by 0.22 eV, so that state might gain up to some tenths of an eV by relaxing.", "The remaining notes are on the crystal's structure and ground state.", "Another structure of this formula, one from the Materials Project in space group R-3, lies 26 meV per atom below the crystal."]}, "run_times": {"this_property": ["Our DFT code, r²SCAN single point (10 atoms, 108 k-points): 6 s on 4 vCPUs (Intel Xeon 6975P-C).", "Our DFT code, HSE06 single point with band energies (10 atoms, 4×4×4 k-mesh, bands at 2 k-points): 19 s on 16 vCPUs (AMD EPYC).", "Our DFT code, r²SCAN single point with band energies (10 atoms, 6×6×6 k-mesh, bands at 4 k-points): 11 s on 4 vCPUs (AMD EPYC).", "Our DFT code, r²SCAN DFPT Γ-point phonons, permittivity and Born charges with their ground state (10 atoms, 108 k-points, further k-points of its own for the field's response): 24 s on 4 vCPUs (AMD EPYC 9R45).", "pydefect, finite-size charge corrections, 28 runs: 2 to 3 s each on 4 vCPUs, summing to 61 s.", "Its runs, timed or not, include those on the perfect crystal, and the semilocal search for the defect's structures."]}}